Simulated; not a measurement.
{"formula": "La2Ti2O7", "space_group": "P2_1", "property": "point defect", "of": {"defect": "interstitial Ti"}, "method": {"name": "r²SCAN supercell at one k-point, searched from several starting structures in PBEsol, relaxed in VASP, given its energies by single points in our DFT code, corrected for its size, and set against HSE06's band edges, with VASP's changes of energy in a larger supercell of 176 atoms", "program": "VASP 6.6.1 for the supercells' structures, with our DFT code for their energies, our DFT code for the band edges and the permittivity, and pydefect 0.10.1 for the correction", "known_error": "This sort of defect wasn't checked systematically, but donors' levels deeper than 0.1 eV were 0.4 eV from measured ones on average, and anion vacancies' 0.6 eV; formation energies were 0.5 eV off for Schottky and Frenkel pairs, nearly all in halides, and a like calculation of neutral oxygen vacancies was 0.8 eV off; those tests had no larger supercell. All those tests but the oxygen vacancies' had VASP's energies for the supercells, and not our DFT code's. The cells weren't relaxed again in our DFT code, which would usually change the energies only slightly. A capture's relaxation and emission peak are more sensitive to that."}, "notes": ["Charges from +4 to +2 were calculated, in a supercell of 88 atoms whose images lie 9.6 Å apart. There, at one mean-value k-point, away from Γ, VASP relaxed 67 defect structures with PBEsol, and then, with r²SCAN, the best at each charge that the defect held. A relaxation stops, often at its first step in the second functional, once it is predicted to gain under 4 meV more in the first or 8 meV in the second, and that gain is counted. One that runs out of steps may have up to 50 meV left. The size correction (after Kumagai and Oba) uses a static permittivity of 39 to 93 by axis.", "Where Ti has a partly filled d or f shell, its levels are less sure, since r²SCAN misplaces such a shell.", "Each charge's spin was chosen at a k-point that splits degenerate levels, and in PBEsol unless another came close there, so a higher one may be the true one. Only its likeliest places were calculated, so a lower one may have been missed. Only the nearest neighbours are listed, so longer bonds may be left out. In such a compound of Ti, HSE06's gap may be too wide as well as too narrow, and the levels' depths err with it. The edges' error also passes into the formation energies of charged states, and of those with a shallow or localised carrier.", "The remaining notes are on the crystal's structure and ground state.", "In a wide-gap oxide of Ti, V, Nb, Ta, Mo or W, the gap in r²SCAN is typically 0 to 15% below the measured edge of absorption, by our tests."], "caution": "Some of these results are doubtful; see the notes after them.", "structure": {"cell": {"a": 7.784, "b": 5.564, "c": 13.078, "beta": 98.57}, "sites": [["La", "2a", 0.1474, 0, 0.0819], ["La", "2a", 0.2267, 0.5906, 0.4026], ["La", "2a", 0.2792, 0.0963, 0.6148], ["La", "2a", 0.3505, 0.5429, 0.8894], ["Ti", "2a", 0.0318, 0.5845, 0.6193], ["Ti", "2a", 0.0775, 0.0533, 0.8225], ["Ti", "2a", 0.4168, 0.5491, 0.1741], ["Ti", "2a", 0.4726, 0.0858, 0.379], ["O", "2a", 0.0334, 0.3308, 0.5178], ["O", "2a", 0.0297, 0.8959, 0.686], ["O", "2a", 0.0864, 0.7929, 0.9076], ["O", "2a", 0.1033, 0.3861, 0.7266], ["O", "2a", 0.1216, 0.2734, 0.9303], ["O", "2a", 0.1741, 0.6319, 0.1952], ["O", "2a", 0.2233, 0.0508, 0.3924], ["O", "2a", 0.2733, 0.6612, 0.5932], ["O", "2a", 0.3274, 0.0217, 0.8084], ["O", "2a", 0.3834, 0.2782, 0.1028], ["O", "2a", 0.4033, 0.7633, 0.0611], ["O", "2a", 0.4381, 0.4001, 0.3154], ["O", "2a", 0.476, 0.3302, 0.5197], ["O", "2a", 0.4897, 0.8919, 0.2704]], "relaxed_in": "r²SCAN", "starting_structure": "a measured one from the Crystallography Open Database"}, "values": {"host_band_gap_eV": 4.48, "stable_charges": [4, 3, 2, 1], "further_charges_may_be_stable": true, "transition_levels": [{"charges": "+4/+3", "above_valence_band_eV": 3.66, "below_conduction_band_eV": 0.83}, {"charges": "+3/+2", "above_valence_band_eV": 4.06, "below_conduction_band_eV": 0.43}, {"charges": "+2/+1", "above_valence_band_eV": null, "below_conduction_band_eV": null}], "formation_energy_with_fermi_level_at_valence_band_top_eV": {"+4": -13.97, "+3": -10.32, "+2": -6.26, "+1": null}, "formation_energy_with_fermi_level_in_mid_gap_eV": -5.01, "growth_for_these_energies": {"favours_the_defect": "most", "chemical_potentials_from_elements_at_0_K_eV": {"Ti": -1.25}, "in_equilibrium_with": ["solid La₅Ti₅O₁₇", "solid LaTi₂O₅ (structure by analogy)"]}, "opposite_growth": {"chemical_potentials_from_elements_at_0_K_eV": {"Ti": -8.41}, "in_equilibrium_with": ["O₂ gas at 1000 K and 1 bar", "solid La₂TiO₅ from the Materials Project"], "adds_to_formation_energy_eV": 7.16}, "unpaired_electrons": {"+4": 0, "+3": 1, "+2": 0}, "capture_of_a_carrier": {"charge_before": 3, "captures": "hole", "zero_phonon_line_eV": 3.66, "relaxation_energy_eV": null, "mean_phonon_energy_meV": null, "huang_rhys_factor": null, "classical_barrier_to_nonradiative_capture_eV": null, "emission_peak_if_radiative_eV": null, "emission_width_at_300_K_eV": null}}, "ground_state": {"method": "r²SCAN", "program": "our DFT code", "energy_above_hull_meV_per_atom": 0, "magnetic_order": "none"}, "notes_on_the_results": {"notes": ["Aligned by the mean electrostatic potential, HSE06's valence-band top lies 0.69 eV below r²SCAN's, and its conduction-band bottom 0.50 eV above r²SCAN's, whose gap is 3.30 eV with the supercell's settings. Unless it is said below, a deep level stays put while those edges move, so its depth changes by that edge's shift.", "The formation energies and levels are from single points in our DFT code with r²SCAN, at the same k-point, on the structures that VASP relaxed: the perfect cell's and the defect's at charges of +4, +3 and +2. The elements' energies are our DFT code's too, as the chemical potentials are. The structures, the spins, the orbitals that decide which states count, the band masses, the changes in the larger supercell and the relaxation that follows a capture are VASP's. So are r²SCAN's own gap and band edges above, and the energy by which the perfect crystal traps a carrier, which therefore compares only roughly with the energies here.", "With r²SCAN, VASP also relaxed the states that are stable or nearly so in a larger supercell, of 176 atoms whose images lie 13.6 Å apart, and corrected them likewise. That changed their energies by +0.08 eV at +4, −0.01 eV at +3 and −0.46 eV at +2. The results include those changes, while the structures, the relaxation that follows a capture and any other state's energy are the first cell's. Counting from the valence-band top, the first cell alone gave (+4/+3) at 3.75 eV; (+3/+2) not settled; (+2/+1) not settled; (+1/0) not settled. A still larger cell might move (+3/+2) by up to as much again, either way.", "The level (+2/+1) isn't settled: at a charge of +1, its electron might trap itself in so polar a crystal, and no distortion that would trap it was calculated. It isn't known whether the defect can turn negative.", "At a charge of +4, it has 5 O at 1.85 to 1.99 Å, and one La atom has moved 1.3 Å away from it. At a charge of +3, with one unpaired electron and 49% of the atoms' spin on one Ti, it has 5 O at 1.87 to 2.05 Å, and one La atom has moved 1.3 Å away from it. At a charge of +2, it has 5 O at 1.93 to 2.17 Å.", "From its element at 0 K, whatever else that would form, it costs 1.25 eV less.", "At a charge of +3 the defect can capture a hole from the valence-band top, which frees 3.66 eV. The energy that the atoms then give to phonons is too sensitive to the small forces that were left on the initial structure, so it isn't given, and nor is what follows from it. Any error in HSE06's gap passes into these energies. Transitions within Ti's own d or f shells weren't calculated. The hole is taken from its band's edge, though by this method it first traps itself in this crystal, by 0.61 eV, which would lower the zero-phonon line by as much.", "These further numbers aren't settled. With a calculated band mass of 1.6 free-electron masses, a hydrogen-like model would bind the electron at a charge of +1 by roughly 0.026 eV.", "Whether a charge more negative than +1 is stable isn't known, since that turns on an energy that this method can't give.", "These numbers aren't settled, and are only for information. With the Fermi level at the valence-band top, the formation energy came out at −1.80 eV or less at a charge of +1 and 2.68 eV or less at 0. A bound isn't a run's energy, but that of the next charge with a weakly bound carrier added.", "O₂ is taken as no richer than at 1000 K and 1 bar, and all else is at 0 K. With the Fermi level less than 3.49 eV above the valence-band top its energy is below zero, so it would form until it had pushed the Fermi level back."]}, "run_times": {"this_property": ["Our DFT code, r²SCAN single point, 5 runs: from 24 s (88 atoms, 1 k-point) to 2.2 min (89 atoms, 1 k-point, spin-polarised, charged cell) on 4 vCPUs (Intel Xeon), summing to 5.0 min.", "Our DFT code, HSE06 single point with band energies (44 atoms, 12 k-points, bands at 7 k-points): 14 min on 16 vCPUs (AMD EPYC).", "Our DFT code, r²SCAN single point with band energies (44 atoms, 36 k-points, bands at 4 k-points): 53 s on 4 vCPUs (AMD EPYC 9R45).", "Our DFT code, r²SCAN DFPT Γ-point phonons, permittivity and Born charges with their ground state (44 atoms, 18 k-points, further k-points of its own for the field's response): 3.8 min on 16 vCPUs (AMD EPYC).", "Our DFT code, r²SCAN DFPT Γ-point phonons with their ground state (44 atoms, 72 k-points): 27 min on 16 vCPUs (AMD EPYC).", "pydefect, finite-size charge corrections, 76 runs: 2 to 3 s each on 4 vCPUs, summing to 2.6 min.", "Its runs, timed or not, include those on the perfect crystal, and any on an element, but not those behind its hull of competing phases."]}}